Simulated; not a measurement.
{"formula": "Ti6NbGa5", "space_group": "Immm", "property": "electric field gradients and quadrupole couplings", "method": {"name": "r²SCAN", "program": "dft", "known_error": "In our tests on 74 crystals, none a known magnet or with a U, 83 quadrupole couplings lay typically 10% from the measured ones, but small ones can be far off, and in four salts with nearly degenerate d orbitals Fe's Mössbauer splittings were mostly 1.6 to 3 times too large."}, "notes": ["The gradients are for atoms at rest. Vzz is the tensor's principal value of largest size. A coupling is the size of eQVzz/h, for the isotope's tabulated quadrupole moment Q (Stone, IAEA, INDC(NDS)-0833, 2021). A site's number counts its element's sites in the structure's order.", "The gradients are those of the magnetic state, whose order, uneven filling of the orbitals or slight distortion can give a site a gradient or an asymmetry that the structure's symmetry forbids. Where it makes a site's atoms differ, the largest is given. An NQR line leaves out the hyperfine field of that order, which would split it."], "caution": "Some of these results are doubtful; see the notes after them.", "values": {"sites": {"Ti1": {"Vzz_1e21_V_per_m2": 2.71, "asymmetry": 0.41, "isotope": "49Ti", "quadrupole_coupling_size_MHz": 16.2, "highest_NQR_line_MHz": 3.41}, "Ti2": {"Vzz_1e21_V_per_m2": -1.92, "asymmetry": 0.16, "isotope": "49Ti", "quadrupole_coupling_size_MHz": 11.5, "highest_NQR_line_MHz": 2.45}, "Nb": {"Vzz_1e21_V_per_m2": 1.39, "asymmetry": 0.8, "isotope": "93Nb", "quadrupole_coupling_size_MHz": 10.7, "highest_NQR_line_MHz": 1.69}, "Ga1": {"Vzz_1e21_V_per_m2": -6.26, "asymmetry": 0.7, "Vzz_axis": "along b", "isotope": "69Ga", "quadrupole_coupling_size_MHz": 25.9, "highest_NQR_line_MHz": 14.0}, "Ga2": {"Vzz_1e21_V_per_m2": 4.14, "asymmetry": 0.73, "Vzz_axis": "along b", "isotope": "69Ga", "quadrupole_coupling_size_MHz": 17.1, "highest_NQR_line_MHz": 9.28}, "Ga3": {"Vzz_1e21_V_per_m2": 2.6, "asymmetry": 0.17, "Vzz_axis": "along b", "isotope": "69Ga", "quadrupole_coupling_size_MHz": 10.7, "highest_NQR_line_MHz": 5.39}}}, "structure": {"cell": {"a": 4.538, "b": 6.088, "c": 13.779}, "sites": [["Ti", "4g", 0, 0.2634, 0], ["Ti", "8l", 0, 0.2469, 0.3286], ["Nb", "2b", 0, 0.5, 0.5], ["Ga", "2c", 0.5, 0.5, 0], ["Ga", "4i", 0, 0, 0.1521], ["Ga", "4j", 0.5, 0, 0.3331]], "relaxed_in": "r²SCAN", "starting_structure": "a calculated one from the Alexandria database"}, "ground_state": {"method": "r²SCAN", "program": "dft", "energy_above_hull_meV_per_atom": 61, "magnetic_order": "ferromagnetic", "kind_of_order_is_decided_in_this_method": false}, "notes_on_the_results": {"notes": ["By Löwdin's projections, Ga1's p orbital along the axis of Vzz holds 0.98 electrons, and the two across it 0.81 each on average; Ga2's p orbital along the axis of Vzz holds 0.78 electrons, and the two across it 0.90 each on average; Ga3's p orbital along the axis of Vzz holds 0.81 electrons, and the two across it 0.89 each on average. These counts move charge from anions to cations, so they compare only between sites with like neighbours, and to about 0.03 electron. In our tests an imbalance of under 0.2 electron followed the gradient poorly.", "At Ti1, Ti2 and Nb, a coarser mesh of k-points may change the gradient by up to a quarter, or by 0.04 × 10²¹ V/m² where it is small.", "The remaining notes are on the crystal's structure and ground state.", "The magnetic order is undecided, since the lowest states are too close to rank with confidence. DFT often gives a metal weak moments that the real one lacks, so this one's may not be real."]}, "run_times": {"this_property": ["r²SCAN single point with electric field gradients, 2 runs (12 atoms, spin-polarised): 32 s (480 k-points) and 68 s (1,125 k-points) on 16 vCPUs (AMD EPYC).", "r²SCAN single point (12 atoms, 480 k-points, spin-polarised): 44 s on 16 vCPUs (AMD EPYC).", "Together these used 38 vCPU-minutes."]}}